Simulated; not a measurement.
{"formula": "CaIr2Zn4", "space_group": "I4/mmm", "property": "orbital make-up of the electronic states", "method": {"name": "r²SCAN, with Löwdin's projections of the states", "program": "our DFT code", "known_error": "In our tests on 61 crystals, our DFT code and VASP agreed within 0.05 eV on a centre and 1 point on a share nine times in ten, but another choice of orbitals often changes a share by 10 to 60% of itself, and typically moves a centre by 0.1 eV, or by 0.3 for an early metal's d and 0.7 for a metal's p."}, "notes": ["Our DFT code projects the states on free atoms' orbitals, made orthogonal by Löwdin's method, and our own script averages over energy, so counts and shares are approximate.", "A shell's centre is the mean energy of the middle 80% of its filled states, over all its element's atoms, and its marks are the means around their 10% and 90% points. Its count includes its share of the bonds, so a formally empty shell has one too.", "In our tests against measurement (in arXiv:1505.05245 and arXiv:2007.11150), r²SCAN put the d states of Zn and Cd 1.6 to 3.2 eV too high.", "Energies are from the Fermi level, and states are counted down to −12 eV, or −17 for Zn 3d. A shell may have gaps between its marks, so its centre is a mean and needn't be a level. Weight in a distant band can pull a mark far out, and the centre too.", "Densities of states are of both spins, and are converged to about 5%, except beside narrow peaks and in dips. Those at the Fermi level are averaged over about 0.1 eV, so beside a steep edge they take in its tail.", "The rest of the states lies in shells that aren't named, such as most elements' outer s, or in no orbital, as between the atoms. Most metals' empty p shells aren't projected on, so their neighbours' counts and shares take in part of that weight.", "The empty d shell of Ca is projected on for the shares, and not for the counts.", "The d shell of Ca is wide enough to take in part of the neighbours' states, so its weight at the Fermi level can be too high.", "These states are calculated without spin–orbit coupling, which would split Ir 5d."], "values": {"filled_shells": {"Ir 5d": {"electrons_per_atom": 8.5, "centre_eV": -2.62, "lower_mark_eV": -5.1, "upper_mark_eV": -0.6}, "Zn 3d": {"electrons_per_atom": 10.0, "centre_eV": -7.52, "lower_mark_eV": -8.0, "upper_mark_eV": -6.9}}, "states_at_the_fermi_level_per_eV_per_atom": 0.51, "mean_states_per_eV_per_atom_in_ranges_from_the_fermi_level": {"−1.5 to 0 eV": 0.53, "−0.3 to 0 eV": 0.54, "0 to 0.3 eV": 0.38, "0 to 1.5 eV": 0.35}, "shares_at_the_fermi_level_percent": {"Ir 5d": 54, "Ca 3d": 11, "Zn 3d": 2, "the rest": 32}, "states_at_the_fermi_level_per_eV_per_atom_of_its_element": {"Ca 3d": 0.41, "Ir 5d": 0.96, "Zn 3d": 0.017}}, "structure": {"cell": {"a": 6.336, "c": 5.446}, "sites": [["Ca", "2a", 0, 0, 0], ["Ir", "4d", 0, 0.5, 0.25], ["Zn", "8h", 0.3051, 0.3051, 0]], "relaxed_in": "r²SCAN", "starting_structure": "a calculated one from the Alexandria database"}, "ground_state": {"method": "r²SCAN", "program": "our DFT code", "energy_above_hull_meV_per_atom": 61, "magnetic_order": "none"}, "notes_on_the_results": {"notes": ["Within 1.5 eV of the Fermi level the density of states, per eV and atom and averaged over about 0.1 eV, is highest (0.72) at −0.45 eV. Within 1.5 eV of the Fermi level it is lowest (0.21) at +0.90 eV."]}, "run_times": {"this_property": ["Our DFT code, r²SCAN single point with density of states, 2 runs (7 atoms, 9×9×9 k-mesh, 16×16×16 k-mesh for the density of states): 14 to 15 s each on 16 vCPUs (AMD EPYC).", "Of these, the runs added for the analysis of the shells (methods run: r²SCAN) used 4.0 vCPU-minutes.", "Of these, the runs added for the analysis of the Fermi level (methods run: r²SCAN) used 3.7 vCPU-minutes.", "A calculation may also rest on runs that weren't added for it."]}}